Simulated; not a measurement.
{"formula": "VRuRhGe", "space_group": "I-4m2", "property": "magnetocrystalline anisotropy and orbital moments", "method": {"name": "r²SCAN with spin–orbit coupling, in the projected form, by second variation, summed by tetrahedra", "program": "dft", "known_error": "On 20 ferromagnetic metals in our tests, given their measured structures and orders, it had the measured easy direction for 16 and the anisotropy constant within a factor of two for 10, but another order can reverse its sign. r²SCAN has no unique form for spins that can tilt. On 60 random magnets with small cells, in the DFT code but with smearing, older PAW data and coarser k-meshes, the spin–orbit part in its multicollinear form, which we trust less, differed from the projected form's by a median of 21%, and had the other sign for 6. In the projected form, second variation came within 10% of self-consistent runs for 56 of the 58 of those that had both."}, "notes": ["The anisotropy is for 0 K, and includes the dipolar energy. We haven't tested the orbital moments against measurements."], "caution": "The crystal's structure or ground state is in some doubt; see the notes after the results.", "values": {"anisotropy_constant_MJ_per_m3": 0.11, "anisotropy_energy_meV_per_magnetic_atom": 0.076, "easy_axis": "c", "direction_is_clear_of_the_k_point_error": true, "spin_magnetisation_T": 0.11, "orbital_moments_μB": {"spins along c": {"V": 0.008, "Ru": 0.001, "Rh": 0.0}, "spins along a": {"V": 0.001, "Ru": 0.004, "Rh": -0.002}}}, "structure": {"cell": {"a": 3.971, "c": 6.885}, "sites": [["V", "2a", 0, 0, 0], ["Ru", "2c", 0, 0.5, 0.25], ["Rh", "2d", 0, 0.5, 0.75], ["Ge", "2b", 0, 0, 0.5]], "relaxed_in": "r²SCAN", "starting_structure": "a calculated one from the Alexandria database"}, "ground_state": {"method": "r²SCAN", "program": "dft", "energy_above_hull_meV_per_atom": 51, "magnetic_order": "ferromagnetic"}, "notes_on_the_results": {"notes": ["Spin–orbit coupling is added to the collinear state by second variation. In r²SCAN the spin moments within atomic spheres are V 0.99 and −0.01 μB.", "The easy axis is c. Spins at right angles to it, along a, cost 0.076 meV per magnetic atom more, so K = 0.112 MJ/m³, to within about 0.032 from the k-points and how they are summed.", "In meV per magnetic atom, the energy along a less that along c is made of +0.100 from spin–orbit coupling in second variation with smearing, −0.021 from removing the smearing and −0.003 from the dipolar fields between the atoms (without a sample's shape). Half the change in each element's spin–orbit energy is V −0.003, Ru +0.064, Rh +0.027, Ge +0.005. That splits what two elements cause together equally between them, and would add up to the first part if second order were exact.", "Orbital moments are means over a site's atoms, projected on orthogonalised (Löwdin) atomic orbitals, in second variation, and positive where parallel to the atom's spin.", "The anisotropy field 2|K|/M would be 2.47 T and the hardness 3.28, but no field, magnetic hardness or energy product is given as a value where μ₀M is under 0.2 T.", "The dipolar part is summed over the spin density of the run without spin–orbit coupling. It leaves out each atom's field on itself, taking an atom to be all the points that lie nearest to it. With touching spheres as the atoms, it would be −0.004 meV per magnetic atom, in place of −0.003.", "In its projected form, r²SCAN sees the spin density only along the direction that is being tested, so a tilt of the spins away from that direction has no exchange field.", "The finest k-mesh has 3,456 points. The directions' energies are summed on it by tetrahedra, which have no smearing but converge more slowly with the k-mesh. The density, the spin and orbital moments and the elements' shares have a Gaussian smearing of 0.1 eV. The PAW data and the cutoff, of 495 eV, are the defaults of the DFT code.", "The remaining notes are on the crystal's structure and ground state.", "DFT often gives a metal weak moments that the real one lacks, so this one's may not be real.", "In its magnetic order, a distortion shifts atoms by up to 0.10 Å, which is averaged out in the structure that is given."]}, "run_times": {"this_property": ["r²SCAN single point (8 atoms, 432 k-points, spin-polarised): 31 s on 4 vCPUs (Intel Xeon).", "NumPy and SciPy, dipolar sum over the spin density: 3 s on 4 vCPUs (Intel Xeon).", "r²SCAN single point with force-theorem magnetic anisotropy, continued from the converged state (8 atoms, 432 k-points, 3,456-point k-mesh for the non-self-consistent bands, spin-polarised): 4.1 min on 4 vCPUs (Intel Xeon).", "Together these used 19 vCPU-minutes."]}}